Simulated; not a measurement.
{"formula": "PbSe", "space_group": "Fm-3m", "property": "the band gap in LAK, TASK, mTASK or HLE17, semilocal stand-ins for a hybrid", "method": {"name": "a meta-GGA made for gaps, starting from the crystal as relaxed in r²SCAN+rVV10", "program": "VASP 6.6.1", "settings": {"functional": "LAK"}, "run_in": "LAK", "in_general": "Each meta-GGA is self-consistent on the ground state's structure and magnetic order, without spin–orbit coupling. In our tests against measured gaps, mean errors for s–p semiconductors and wide-gap insulators were: TASK +0.1 and −0.5 eV, mTASK +0.4 and +0.5, LAK −0.2 and −2.4, HLE17 −0.3 and −1.7, and r²SCAN −0.6 and −2.5. All were low for oxides with empty d shells, and TASK averaged −0.7 in oxides and fluorides. VASP gives the levels, and our own scripts find the band edges. Any check in GPAW calls Libxc through a wrapper of our own for LAK and HLE17, and makes some of its PAW files afresh."}, "values": {"band_gap_in_LAK_in_eV": 0.95, "excess_of_the_least_direct_gap_over_the_band_gap_in_LAK_in_eV": 0}, "structure": {"cell": {"a": 6.14}, "sites": [["Pb", "4a", 0, 0, 0], ["Se", "4b", 0.5, 0.5, 0.5]], "relaxed_in": "r²SCAN+rVV10", "starting_structure": "a measured one from the Crystallography Open Database"}, "notes_on_the_results": {"notes": ["Band gap in LAK, by VASP, on the structure that r²SCAN+rVV10 gave: 0.95 eV, direct, at L.", "Band gap in r²SCAN+rVV10 itself, by our DFT code in the ground state: 0.57 eV, direct, at L."]}, "run_times": {"this_calculation": ["VASP, LAK ground state and band-edge search (2 atoms, 7×7×7 k-mesh): 36 s on 16 vCPUs (AMD EPYC)."]}}